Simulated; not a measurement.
{"formula": "BaNb2O3(AsO4)2", "space_group": "R-3m", "property": "orbital make-up of the electronic states", "method": {"name": "r²SCAN, with Löwdin's projections of the states", "program": "our DFT code", "known_error": "In our tests on 61 crystals, our DFT code and VASP agreed within 0.05 eV on a centre and 1 point on a share nine times in ten, but another choice of orbitals often changes a share by 10 to 60% of itself, and typically moves a centre by 0.1 eV, or by 0.3 for an early metal's d and 0.7 for a metal's p."}, "notes": ["Our DFT code projects the states on free atoms' orbitals, made orthogonal by Löwdin's method, and our own script averages over energy, so counts and shares are approximate.", "A shell's centre is the mean energy of the middle 80% of its filled states, over all its element's atoms, and its marks are the means around their 10% and 90% points. Its count includes its share of the bonds, so a formally empty shell has one too.", "What a shell has below the lowest energy that is counted, as in the 2s bands of N, O and F, is left out, so its count can be short.", "Energies are from the valence-band top, and states are counted down to −12 eV, or −17 for Ba 5p and As 4s. A shell may have gaps between its marks, so its centre is a mean and needn't be a level. Weight in a distant band can pull a mark far out, and the centre too.", "The shares of the highest filled and the lowest empty state are means over any states that are degenerate with them. Those within 0.3 eV can differ, since a flatter band nearby can outweigh that state.", "The rest of the states lies in shells that aren't named, such as most elements' outer s, or in no orbital, as between the atoms. Most metals' empty p shells aren't projected on, so their neighbours' counts and shares take in part of that weight.", "The empty d shell of Ba is projected on for the shares, and not for the counts.", "The d shell of Ba is wide enough to take in part of the neighbours' states, so its weight in the filled states can be too high.", "These states are calculated without spin–orbit coupling, which would split Ba 5p.", "The remaining notes are on the crystal's structure and ground state.", "The gap in r²SCAN is typically 20 to 30% too narrow, by our tests."], "structure": {"cell": {"a": 5.463, "c": 28.889}, "sites": [["Ba", "3a", 0, 0, 0], ["Nb", "6c", 0, 0, 0.1304], ["As", "6c", 0, 0, 0.3977], ["O", "6c", 0, 0, 0.3406], ["O", "9d", 0.5, 0, 0.5], ["O", "18h", 0.1652, 0.8348, 0.0844]], "relaxed_in": "r²SCAN", "starting_structure": "a calculated one, made by putting other elements into a structure from the Materials Project or the Crystallography Open Database and relaxing it with the learned potential PET-OMat"}, "values": {"filled_shells": {"Ba 5p": {"electrons_per_atom": 6.0, "centre_eV": -10.26, "lower_mark_eV": -10.4, "upper_mark_eV": -9.8}, "Nb 4d": {"electrons_per_atom": 2.5, "centre_eV": -3.93, "lower_mark_eV": -6.4, "upper_mark_eV": -2.1}, "As 4s": {"electrons_per_atom": 0.5, "centre_eV": -8.49, "lower_mark_eV": -8.6, "upper_mark_eV": -6.3}, "As 4p": {"electrons_per_atom": 1.2, "centre_eV": -4.57, "lower_mark_eV": -6.0, "upper_mark_eV": -2.0}, "O 2p": {"electrons_per_atom": 4.9, "centre_eV": -2.29, "lower_mark_eV": -5.6, "upper_mark_eV": -0.4}}, "shares_within_0.3_eV_of_the_valence_band_top_percent": {"O 2p": 96, "Ba 5d": 1, "As 4p": 1, "the rest": 2}, "shares_within_0.3_eV_of_the_conduction_band_bottom_percent": {"Nb 4d": 83, "O 2p": 9, "As 4p": 2, "As 4s": 1, "the rest": 4}, "shares_of_the_highest_filled_state_percent": {"O 2p": 98, "As 4p": 1, "the rest": 2}, "shares_of_the_lowest_empty_state_percent": {"Nb 4d": 84, "O 2p": 5, "As 4p": 4, "As 4s": 3, "the rest": 5}}, "ground_state": {"method": "r²SCAN", "program": "our DFT code", "energy_above_hull_meV_per_atom": 9, "magnetic_order": "none"}, "notes_on_the_results": {"notes": ["The highest energy at which Ba 5p holds most of the states is −10.18 eV, and the next band begins 1.40 eV above that."]}, "run_times": {"this_property": ["Our DFT code, r²SCAN single point with density of states, 2 runs (16 atoms, 6×6×6 k-mesh, 12×12×12 k-mesh for the density of states): 21 to 24 s each on 16 vCPUs (AMD EPYC).", "Of these, the runs added for the analysis of the shells (methods run: r²SCAN) used 6.4 vCPU-minutes.", "Of these, the runs added for the analysis of the band edges (methods run: r²SCAN) used 5.6 vCPU-minutes.", "A calculation may also rest on runs that weren't added for it."]}}